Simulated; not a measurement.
{"title": "H(g) + Cl* → HCl(g), at a surface C atom at a step's edge on otherwise H-covered 4H-SiC(0001) with bilayer steps", "sort": "abstraction by a radical", "process": "epitaxy on 4H-SiC from the vapour, or its doping, pretreatment or contamination", "equation": "H(g) + Cl* → HCl(g)", "surface": "H-covered 4H-SiC(0001) with bilayer steps: the face that ends in Si, with a strip of the top bilayer, four zigzag chains wide, that runs along ⟨11-20⟩ and repeats every eight. The slab is two atomic layers thinner between the strips. The site is at the edge that ends in atoms with one dangling bond each. At the other edge, a top atom of Si is bonded to the lower terrace, and one of C bears two H. The terraces are far narrower than an off-axis wafer's, and only one of the polytype's two sorts of bilayer is on top. Each dangling bond bears H, except at the reacting site. The site is two neighbouring atoms of a step's edge (C and C), of which the first bears Cl and the second H. The step takes place at the first of those two atoms. In the equation, * marks a group on the surface.", "molecules": ["atomic hydrogen"], "series": [{"series": "abstraction by a radical, as the face changes (reaction: H(g) + Cl* → HCl(g); crystal: 4H-SiC; cover of the other sites: H; other atom's group: H)", "what_changes": "the face", "here": "(0001) with bilayer steps, at a surface C atom at a step's edge"}, {"series": "abstraction by a radical, as the reaction changes (crystal: 4H-SiC; face: (0001) with bilayer steps; cover of the other sites: H; other atom's group: H; at a surface C atom at a step's edge)", "what_changes": "the reaction", "here": "H(g) + Cl* → HCl(g)"}], "method": {"slab": "The slab has 6 atomic layers, and was built at the bulk's r²SCAN+rVV10 lattice constants. Its lowest two layers are held, as is the underside's ending of H. The top's reconstruction and cover were chosen, and weren't tested against others. For this record DFT relaxed all but the 96 held atoms of the slab's 224 (Si₈₀C₈₀H₆₃Cl), in a periodic cell of 12.30 by 21.30 Å at 90° (2.62 nm²) that is 25 Å high.", "dft": "Plane-wave PAW DFT in our DFT code, with a cutoff of 510 eV (around which the plane waves fade out), the single k-point (0.25, 0.25), Gaussian smearing of 0.02 eV and a dipole correction. Each gas is one molecule in a box, at the same cutoff. Structures were converged on r²SCAN+rVV10's own forces, to 0.03 eV/Å unless a doubt says otherwise, by our optimiser, in which a learned potential only chooses the next point. Each energy is then a single point with a search for lower electronic states, magnetic ones included. The values in HSE06-D3(BJ), rev-vdW-DF2, RPBE and ωB97M-V are such single points on r²SCAN+rVV10's structures, and not those methods' own minima or saddles. RPBE has no dispersion term, so can put a state that dispersion binds, as it does a large adsorbed molecule, far too high.", "search": "Paths were searched with the potential PET-MAD (PET-MAD-S 1.6, learned from r²SCAN without spin), with D3(BJ) added. From 1 choice of reacting atoms it relaxed 80 poses with the bonds half made, tried to climb from 3 of them to saddles, and drove the bonds from 26 other starts, and found 1 path. One of the lowest paths was then tried in DFT. Each saddle has a negative curvature in DFT, and was followed down on both sides. A lower path, or another reaction altogether, may exist. Any barrier between the gas and the path's start wasn't searched for in DFT.", "clusters": "A value “on a cluster” is the slab's in ωB97M-V, plus the named method's less ωB97M-V's on CH10ClSi3, which is cut from each structure around the reacting atoms, with H on its 7 cut bonds. A gas is its own cluster. Those runs are our DFT code's, all-electron and scalar-relativistic, with the functionals in x2c-TZVPPall with added diffuse functions, and with no counterpoise correction. CCSD(T) is on restricted Hartree–Fock orbitals, with a frozen core and frozen natural orbitals, in x2c-TZVPPall, and MP2 adds the step to x2c-QZVPPall with diffuse functions, without extrapolating. Whatever the cluster leaves out, such as most of a molecule's binding by dispersion, stays the hybrid's. As a test of the cut, the change from r²SCAN+rVV10 to ωB97M-V in the reaction energy differs by 0.06 eV between cluster and slab, or 4% of that value.", "zero_point_terms": "They are harmonic, from the vibrations of 8 atoms at and around the reacting bonds, with all the others held. Each is for r²SCAN+rVV10's own states, and needn't suit a method whose value is between others.", "warnings": "The optimiser's points go through the program's interface for dynamics, which can warn of a trajectory's energy whenever the search jumps to an unrelated structure. A real change of electronic state at a given structure shows against its single point, and is then listed as a doubt."}, "known_errors": ["This sort of step missed our check against measurements. Against 3 measured activation energies for an H atom to take hydrogen from silicon or diamond, with zero-point terms added and the lowest of our mechanisms for each, r²SCAN+rVV10 was off by 0.15 eV on average (131% of their mean size), and too low in each. Most of that error is diamond's, as silicon has almost no barrier.", "In 94 random steps of this kind, a second search with two to four times the tries found a path more than 0.1 eV lower, or one with no barrier, in 6, where barriers averaged 1.0 eV. Six slower ones hadn't ended, and neither search can find a mechanism that wasn't among its routes.", "On our structures, mostly of non-metals, VASP's single points repeated 133 of r²SCAN+rVV10's barriers to 0.008 eV on average (1% of their mean size), and 159 reaction energies to 0.012 eV (1%). A finer k-mesh moved such values by under 0.01 eV on average (under 1%), and by 0.17 eV at most.", "Energies are electronic ones, extrapolated to no smearing, with no zero-point, thermal or entropy terms and no spin–orbit coupling. They hold for this slab and coverage, and the slab's size wasn't varied for this case."], "reacting_bonds": {"site_and_mechanism": "the radical bonds to the Cl atom", "bonds_to_form": ["H225–Cl224"], "bonds_to_break": ["C30–Cl224"]}, "outcome": "One saddle was found on the path. The path's largest rise is from the path's end to the products apart.", "values": [{"quantity": "barrier", "definition": "The energy of the saddle less that of intermediate 1. That minimum lies above the reactants apart in ωB97M-V, so there the rise from the gas is larger.", "eV": {"r²SCAN+rVV10": 0.04, "CCSD(T) on a cluster": 0.12, "HSE06-D3(BJ)": 0.1, "rev-vdW-DF2": 0.02, "RPBE": 0.03, "ωB97M-V": 0.14}, "agreement": "The slab's 4 methods with dispersion span 0.12 eV.", "zero_point_term_to_add_eV": {"r²SCAN+rVV10": -0.01}}, {"quantity": "saddle's energy from the gas", "definition": "The energy of the saddle less that of the reactants apart. It's negative where the saddle lies below the gas's level.", "eV": {"r²SCAN+rVV10": -0.05, "CCSD(T) on a cluster": 0.15, "HSE06-D3(BJ)": 0.08, "rev-vdW-DF2": -0.07, "RPBE": 0.13, "ωB97M-V": 0.2}, "agreement": "The slab's 4 methods with dispersion disagree on the sign, and span 0.27 eV. RPBE, without dispersion, has the opposite sign to r²SCAN+rVV10. CCSD(T) on a cluster has the opposite sign to r²SCAN+rVV10.", "zero_point_term_to_add_eV": {"r²SCAN+rVV10": 0.02}}, {"quantity": "reverse barrier", "definition": "The energy of the saddle less that of the path's end.", "eV": {"r²SCAN+rVV10": 1.56, "CCSD(T) on a cluster": 1.6, "HSE06-D3(BJ)": 1.52, "rev-vdW-DF2": 1.48, "RPBE": 1.84, "ωB97M-V": 1.64}, "agreement": "The slab's 4 methods with dispersion span 0.16 eV, or 10% of r²SCAN+rVV10's value.", "zero_point_term_to_add_eV": {"r²SCAN+rVV10": -0.13}}, {"quantity": "largest rise", "definition": "Each method's own largest rise from one state to a later one, between the reactants and the products, among the states that it calculated. In r²SCAN+rVV10 it's from the path's end to the products apart.", "eV": {"r²SCAN+rVV10": 0.16, "CCSD(T) on a cluster": 0.18, "HSE06-D3(BJ)": 0.2, "rev-vdW-DF2": 0.16, "RPBE": 0.13, "ωB97M-V": 0.2}, "agreement": "The slab's 4 methods with dispersion span 0.04 eV, or 25% of r²SCAN+rVV10's value.", "zero_point_term_to_add_eV": {"r²SCAN+rVV10": -0.02}}, {"quantity": "adsorption energy", "definition": "The energy of intermediate 1 less that of the reactants apart. It's negative where the gas binds, before it reacts. Only places near the reacting sites were searched.", "eV": {"r²SCAN+rVV10": -0.09, "CCSD(T) on a cluster": 0.02, "HSE06-D3(BJ)": -0.02, "rev-vdW-DF2": -0.09, "RPBE": 0.1, "ωB97M-V": 0.06}, "agreement": "The slab's 4 methods with dispersion disagree on the sign, and span 0.15 eV. RPBE, without dispersion, has the opposite sign to r²SCAN+rVV10.", "zero_point_term_to_add_eV": {"r²SCAN+rVV10": 0.02}}, {"quantity": "reaction energy", "definition": "The energy of the products apart less that of the reactants apart. It's negative where the step releases energy. The surface after was relaxed from this path's end, and may not be in its lowest form.", "eV": {"r²SCAN+rVV10": -1.45, "CCSD(T) on a cluster": -1.27, "HSE06-D3(BJ)": -1.24, "rev-vdW-DF2": -1.39, "RPBE": -1.82, "ωB97M-V": -1.24}, "agreement": "The slab's 4 methods with dispersion agree on the sign, and span 0.21 eV, or 14% of r²SCAN+rVV10's value. RPBE, without dispersion, has the same sign as r²SCAN+rVV10.", "zero_point_term_to_add_eV": {"r²SCAN+rVV10": 0.13}}, {"quantity": "reaction energy before anything leaves", "definition": "The energy of the path's end less that of the reactants apart.", "eV": {"r²SCAN+rVV10": -1.61, "CCSD(T) on a cluster": -1.45, "HSE06-D3(BJ)": -1.44, "rev-vdW-DF2": -1.55, "RPBE": -1.7, "ωB97M-V": -1.43}, "agreement": "The slab's 4 methods with dispersion agree on the sign, and span 0.18 eV, or 11% of r²SCAN+rVV10's value. RPBE, without dispersion, has the same sign as r²SCAN+rVV10.", "zero_point_term_to_add_eV": {"r²SCAN+rVV10": 0.15}}, {"quantity": "desorption energy of what leaves", "definition": "The energy of the products apart less that of the path's end. It includes the surface's relaxation afterwards, and no barrier to it was searched for.", "eV": {"r²SCAN+rVV10": 0.16, "CCSD(T) on a cluster": 0.18, "HSE06-D3(BJ)": 0.2, "rev-vdW-DF2": 0.16, "RPBE": -0.11, "ωB97M-V": 0.19}, "agreement": "The slab's 4 methods with dispersion agree on the sign, and span 0.04 eV, or 25% of r²SCAN+rVV10's value. RPBE, without dispersion, has the opposite sign to r²SCAN+rVV10.", "zero_point_term_to_add_eV": {"r²SCAN+rVV10": -0.02}}], "rate_constants": {"about": "log₁₀ of rates in s⁻¹ over one saddle at one site, by harmonic transition-state theory. Each takes its method's energies, and r²SCAN+rVV10's quantum vibrations of the atoms that the zero-point terms cover, with those under 50 cm⁻¹ raised to that. The spread is that of the methods with dispersion. It isn't the whole error, since tunnelling, other paths, anharmonic motion and the other atoms' entropy are left out. None is given where a barrier is too low for the theory, or from a molecule that the method binds by under 3kT. They haven't been checked against measurements, and aren't rates of growth or etching.", "tables": [{"of": "From the gas over the saddle. It's for a free site and an ideal gas at 1 Torr, and holds while adsorbed molecules mostly desorb again. None is given where they would mostly fill the site.", "rates": [{"celsius": 1100, "log10_per_second": {"r²SCAN+rVV10": null, "CCSD(T) on a cluster": 5.3, "HSE06-D3(BJ)": null, "rev-vdW-DF2": null, "RPBE": 5.4, "ωB97M-V": 5.1}}, {"celsius": 1350, "log10_per_second": {"r²SCAN+rVV10": null, "CCSD(T) on a cluster": 5.4, "HSE06-D3(BJ)": null, "rev-vdW-DF2": null, "RPBE": null, "ωB97M-V": 5.3}}, {"celsius": 1600, "log10_per_second": {"r²SCAN+rVV10": null, "CCSD(T) on a cluster": null, "HSE06-D3(BJ)": null, "rev-vdW-DF2": null, "RPBE": null, "ωB97M-V": 5.4}}]}]}, "notes": ["Where two minima follow each other on the path, the saddle between them wasn't located. They can differ in conformation or in bonding.", "In the potential, 1 of the 1 paths that were found reached the product with no saddle."], "states": {"about": "All of these are r²SCAN+rVV10's, unless a key names another method. An atom's number is its place in the cell, and a bonded neighbour is any atom within about 1.3 times the sum of the covalent radii, which at a saddle can be a mere contact. Energies count from the surface before the step, with any arriving gas far away. An imaginary wavenumber is from DFT's curvature along a direction that the optimiser's model gave, so its size is a lower limit. Stiff vibrations are the harmonic ones above 1300 cm⁻¹, of the atoms around the reacting bonds alone. Bader's charges are left out where their basins were doubtful, and on a slab with covalent bonds between like atoms, where their signs can mislead. Löwdin's are on another scale, and are too positive by the electrons that their orbitals miss, as their mean shows. Atoms' moments are Hirshfeld's. A slab's gap and edges are those of the whole thin slab at its k-points, surface states and underside included, so they aren't the material's own. Those points omit Γ, so they can overstate even the slab's gap, and serve only to compare states. Where a molecule has no bound empty level, its LUMO is a state of its box. The dipole is the whole cell's, and is positive where its positive end is on top.", "in_order": [{"state": "the surface before the step", "is": "a minimum", "lengths_Å": {"C30–Cl224": 1.84}, "stiff_vibrations_per_cm": [2196, 2203], "bonded_neighbours_Å": {"C30": "Cl224 1.84, Si15 1.88, Si14 1.88, Si46 1.91", "Cl224": "C30 1.84"}, "loewdin_charges_e": {"C30": -0.71, "Cl224": -0.04, "mean of all atoms": 0.04}, "gap_eV": {"r²SCAN+rVV10": 3.34, "HSE06-D3(BJ)": 3.97}, "band_edges_from_the_vacuum_eV": {"r²SCAN+rVV10": {"highest_filled": -6.0, "lowest_empty": -2.66}, "HSE06-D3(BJ)": {"highest_filled": -6.39, "lowest_empty": -2.42}}, "dipole_e_Å": -2.46}, {"state": "the arriving gas", "is": "an atom of H", "bonded_neighbours_Å": {"H225": "none"}, "loewdin_charges_e": {"H225": 0.0, "mean of all atoms": 0.0}, "moments_muB": {"molecule": 1.0, "H225": 1.0}}, {"state": "the path's start", "is": "a minimum", "energy_eV": -0.04, "lengths_Å": {"H225–Cl224": 2.82, "C30–Cl224": 1.83}}, {"state": "intermediate 1", "is": "a minimum", "energy_eV": -0.09, "lengths_Å": {"H225–Cl224": 2.85, "C30–Cl224": 1.84}, "stiff_vibrations_per_cm": [2196, 2203], "bonded_neighbours_Å": {"C30": "Cl224 1.84, Si15 1.88, Si14 1.88, Si46 1.92", "Cl224": "C30 1.84", "H225": "none"}, "loewdin_charges_e": {"C30": -0.71, "Cl224": -0.04, "H225": -0.01, "mean of all atoms": 0.04}, "moments_muB": {"cell": 1.0, "H225": 0.82}, "gap_eV": {"r²SCAN+rVV10": 3.03, "HSE06-D3(BJ)": 3.96}, "dipole_e_Å": -2.49}, {"state": "the saddle", "is": "a saddle", "energy_eV": -0.05, "lengths_Å": {"H225–Cl224": 2.0, "C30–Cl224": 1.89}, "angles_deg": {"C30–Cl224–H225": 165}, "imaginary_wavenumber_per_cm": 340, "stiff_vibrations_per_cm": [2196, 2203], "bonded_neighbours_Å": {"C30": "Si15 1.88, Si14 1.88, Si46 1.91, Cl224 1.89", "Cl224": "C30 1.89", "H225": "none"}, "loewdin_charges_e": {"C30": -0.72, "Cl224": -0.03, "H225": 0.0, "mean of all atoms": 0.04}, "moments_muB": {"cell": 1.0, "H225": 0.72}, "gap_eV": {"r²SCAN+rVV10": 2.45, "HSE06-D3(BJ)": 3.28}, "dipole_e_Å": -2.48}, {"state": "the path's end", "is": "a minimum", "energy_eV": -1.61, "lengths_Å": {"H225–Cl224": 1.28, "C30–Cl224": 3.25}, "stiff_vibrations_per_cm": [2182, 2190, 2943], "bonded_neighbours_Å": {"C30": "Si15 1.85, Si14 1.85, Si46 1.85", "Cl224": "H225 1.28", "H225": "Cl224 1.28"}, "loewdin_charges_e": {"C30": -0.78, "Cl224": -0.18, "H225": 0.28, "mean of all atoms": 0.04}, "moments_muB": {"cell": 1.0, "C30": 0.6}, "gap_eV": {"r²SCAN+rVV10": 1.69, "HSE06-D3(BJ)": 2.39}, "dipole_e_Å": -2.27}, {"state": "the surface after the step", "is": "a minimum", "stiff_vibrations_per_cm": [2178, 2186], "bonded_neighbours_Å": {"C30": "Si14 1.85, Si15 1.85, Si46 1.85"}, "loewdin_charges_e": {"C30": -0.78, "mean of all atoms": 0.04}, "moments_muB": {"cell": 1.0, "C30": 0.61}, "gap_eV": {"r²SCAN+rVV10": 1.69, "HSE06-D3(BJ)": 2.38}, "band_edges_from_the_vacuum_eV": {"r²SCAN+rVV10": {"highest_filled": -5.94, "lowest_empty": -4.25}, "HSE06-D3(BJ)": {"highest_filled": -6.32, "lowest_empty": -3.94}}, "dipole_e_Å": -2.4}, {"state": "the leaving gas", "is": "a molecule of HCl", "lengths_Å": {"H225–Cl224": 1.28}, "stiff_vibrations_per_cm": [2971], "bonded_neighbours_Å": {"Cl224": "H225 1.28", "H225": "Cl224 1.28"}, "loewdin_charges_e": {"Cl224": -0.19, "H225": 0.28, "mean of all atoms": 0.05}, "homo_lumo_gap_eV": {"r²SCAN+rVV10": 7.77, "HSE06-D3(BJ)": 8.29}}]}, "structures": {"about": "Positions in Å of the reacting groups and the atoms that hold them, with the vacuum along +z. The slab is periodic in its plane, so two bonded atoms may be printed a cell apart. The minima and saddles are r²SCAN+rVV10's.", "the path's start": "Si14 3.05 8.72 12.77; Si15 6.17 8.72 12.77; C30 4.61 9.57 12.16; Si46 4.61 9.76 10.25; Cl224 4.61 11.12 13.15; H225 4.36 10.88 15.95", "the saddle": "Si14 3.05 8.72 12.77; Si15 6.17 8.72 12.77; C30 4.61 9.56 12.15; Si46 4.61 9.76 10.25; Cl224 4.61 11.14 13.18; H225 4.61 13.05 13.79", "the path's end": "Si14 3.06 8.78 12.76; Si15 6.16 8.78 12.76; C30 4.61 9.49 12.06; Si46 4.61 9.75 10.23; Cl224 4.63 11.79 14.36; H225 4.62 12.90 15.00"}, "run_times": ["relaxations with the learned potential PET-MAD and D3(BJ) (224 atoms): 39 s on 8 vCPUs (Intel Xeon).", "search for the step's paths with the learned potential PET-MAD and D3(BJ) (225 atoms): 3,323 s on 16 vCPUs (AMD EPYC).", "r²SCAN+rVV10 relaxation in our DFT code, with the learned potential PET-MAD choosing the steps, 2 runs (223 to 224 atoms): 74 to 215 s each on 16 vCPUs (AMD EPYC).", "r²SCAN+rVV10 single point in our DFT code, with a search for lower electronic states, 6 runs (223 to 225 atoms): 138 to 689 s each on 16 vCPUs (AMD EPYC, Intel Xeon).", "r²SCAN+rVV10 relaxation of a molecule in our DFT code, with the learned potential PET-MAD choosing the steps, 2 runs (1 to 2 atoms): 17 to 35 s each on 8 vCPUs (AMD EPYC).", "r²SCAN+rVV10 single point of a molecule in our DFT code, with a search for lower electronic states, 2 runs (1 to 2 atoms): 13 to 34 s each on 8 vCPUs (AMD EPYC).", "r²SCAN+rVV10 search for saddles and their ends in our DFT code, with the learned potential PET-MAD choosing the steps (225 atoms): 2,768 s on 16 vCPUs (AMD EPYC).", "rev-vdW-DF2 single point of a molecule in our DFT code, with a search for lower electronic states, 2 runs (1 to 2 atoms): 10 s each on 8 vCPUs (AMD EPYC).", "RPBE single point of a molecule in our DFT code, with a search for lower electronic states, 2 runs (1 to 2 atoms): 6 to 7 s each on 8 vCPUs (AMD EPYC).", "HSE06-D3(BJ) single point of a molecule in our DFT code, with a search for lower electronic states, 2 runs (1 to 2 atoms): 8 to 10 s each on 8 vCPUs (AMD EPYC).", "ωB97M-V single point of a molecule in our DFT code, with a search for lower electronic states, 2 runs (1 to 2 atoms): 18 to 29 s each on 8 vCPUs (AMD EPYC).", "rev-vdW-DF2 single point in our DFT code, with a search for lower electronic states (224 atoms): 138 s on 16 vCPUs (AMD EPYC).", "RPBE single point in our DFT code, with a search for lower electronic states (224 atoms): 90 s on 16 vCPUs (AMD EPYC).", "HSE06-D3(BJ) single point in our DFT code, with a search for lower electronic states (224 atoms): 25 s on one H200.", "ωB97M-V single point in our DFT code, with a search for lower electronic states (224 atoms): 91 s on one H200.", "rev-vdW-DF2 single points on 4 structures in our DFT code, with a search for lower electronic states (225 atoms): 650 s on 16 vCPUs (AMD EPYC).", "RPBE single points on 4 structures in our DFT code, with a search for lower electronic states (225 atoms): 529 s on 16 vCPUs (AMD EPYC).", "HSE06-D3(BJ) single points on 4 structures in our DFT code, with a search for lower electronic states (225 atoms): 93 s on one H200.", "ωB97M-V single points on 4 structures in our DFT code, with a search for lower electronic states (225 atoms): 629 s on one H200.", "r²SCAN+rVV10 force constants by finite differences in our DFT code, 5 runs (223 to 225 atoms): 877 to 2,118 s each on 16 vCPUs (AMD EPYC).", "r²SCAN+rVV10 force constants by finite differences in our DFT code, 2 runs (1 to 2 atoms): 23 to 24 s each on 8 vCPUs (AMD EPYC).", "single points of a molecule or a capped cluster in HSE06-D3(BJ), ωB97M-V, r²SCAN+rVV10, in a triple-zeta basis, in our DFT code, 7 runs (1 to 15 atoms): 3 to 18 s each on 8 vCPUs (AMD EPYC).", "CCSD(T) of a molecule or a capped cluster in a triple-zeta basis, with MP2 in a quadruple-zeta one, in our DFT code, 7 runs (1 to 15 atoms): 2 to 239 s each on 8 vCPUs (AMD EPYC)."]}